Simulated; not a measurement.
{"formula": "AgV3O8", "space_group": "P-3m1", "property": "refractive index and optical absorption", "method": {"name": "r²SCAN by independent particles, moved to HSE06's gap, without excitons, local fields, phonons or spin–orbit coupling", "program": "dft", "known_error": "In our tests on 54 crystals with direct gaps over 1.2 eV, it missed the refractive index measured below the gap by 3% on average, while Abbe numbers were about a quarter too high, and absorption near the edge was often only half the measured."}, "notes": ["The onsets share the error of HSE06's gap. In our tests on nine compounds of Cu with an early transition metal, HSE06 was usually too wide, by 0.3 eV on average, and in two such oxides of Ag it was within 0.25.", "The remaining notes are on the crystal's structure and ground state.", "r²SCAN puts Cu's and Ag's filled d levels too high, so such a compound's gap is typically 0.8 to 1.5 eV too narrow, and can close."], "caution": "Some of these results are doubtful; see the notes after them.", "values": {"refractive_index_at_long_wavelengths": 2.48, "electronic_permittivity": 6.13, "refractive_index_at_589_nm": 3.03, "refractive_index_at_589_nm_by_polarisation": {"across c": 2.86, "along c": 3.35}, "birefringence_at_long_wavelengths": 0.2, "birefringence_at_589_nm": 0.495, "abbe_number": null, "onset_of_direct_absorption_at_1_per_μm_eV": 2.08, "onset_above_band_gap_eV": 0.15, "onset_of_direct_absorption_at_10_per_μm_eV": 2.25, "direct_absorption_at_589_nm_per_μm": 1.4, "efficiency_of_an_ideal_solar_cell_0.5_μm_thick_by_direct_absorption_percent": 19.6}, "structure": {"cell": {"a": 5.457, "c": 6.312}, "sites": [["Ag", "1a", 0, 0, 0], ["V", "1b", 0, 0, 0.5], ["V", "2d", "1/3", "2/3", 0.2367], ["O", "2d", "1/3", "2/3", 0.9819], ["O", "6i", 0.1581, 0.8419, 0.326]], "relaxed_in": "r²SCAN", "starting_structure": "a calculated one from the Alexandria database"}, "ground_state": {"method": "r²SCAN", "program": "dft", "energy_above_hull_meV_per_atom": 102, "magnetic_order": "none"}, "notes_on_the_results": {"notes": ["Every transition is moved up by 0.95 eV, which makes the least direct gap 2.00 eV, as in HSE06. The band gap in HSE06 is 1.93 eV, and without phonons nothing is absorbed between the two.", "The transition across r²SCAN's least direct gap, at Γ, is forbidden or nearly so: its Kane energy 2|p|²/m is under 0.01 eV. The first transition at that point whose mean Kane energy is 1 eV or more lies 1.08 eV higher.", "The polarisations' onsets lie close together: their spread, from where one reaches 1 per μm to where all do, is 0.02 eV.", "Up to 9 eV, the mean ε₂, smoothed by 0.1 eV, has 5 peaks, of which the lowest in energy and the most prominent are 4.6 at 2.8 eV, 6.8 at 4.1 eV, 4.9 at 5.8 eV and 5.3 at 8.6 eV.", "Light of 589 nm lies above the direct gap, so the index there is the real part of a complex one, which we haven't tested and which can change fast with the wavelength. The mean index rises by 0.1990 from 656 to 486 nm, for an Abbe number of 10.3, which doesn't count, since the crystal absorbs at or near those wavelengths.", "Sunlight (AM1.5G) offers 16.2 mA/cm² above the band gap of 1.93 eV, of which a film 500 nm thick on a mirror, with no reflection at its front, absorbs 13.1 by direct transitions. With only the radiative loss of a perfect absorber with that gap, a film's efficiency would be 19.6%.", "The remaining notes are on the crystal's structure and ground state.", "The crystal lies 102 meV per atom above another structure of this formula, one from Alexandria in space group P2_1/m."]}, "run_times": {"this_property": ["HSE06 single point with band energies (12 atoms, 5×5×5 k-mesh, bands at 5 k-points): 32 s on 16 vCPUs (AMD EPYC).", "r²SCAN single point with independent-particle optics (12 atoms, 5×5×5 k-mesh, 104 bands, k·p interpolation between the k-points): 42 s on 4 vCPUs (Intel Xeon).", "r²SCAN single point with independent-particle optics (12 atoms, 5×5×5 k-mesh, 1 k-point for the optics, 31 empty bands): 13 s on 4 vCPUs (Intel Xeon).", "Together these used 12 vCPU-minutes."]}}